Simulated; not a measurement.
{"formula": "Bi3CrSe6", "space_group": "P2_1/m", "property": "Bader charges", "method": {"name": "r²SCAN+rVV10, with Bader's analysis of the density", "program": "our DFT code", "known_error": "In our tests on over 100 crystals, our DFT code's and VASP's mean charges of an element differed by 0.01 e in the median, and by about 0.3 e at most, in perchlorates, where our DFT code's match a calculation with all the electrons."}, "notes": ["Sites are numbered by element in the order of the structure's list, and are given only where an element's atoms differ by 0.05 e or more.", "A Bader charge is not an oxidation state: in a salt it's usually smaller, and in an alloy it also counts how the atoms share the space.", "Our own script averages the atoms' charges, and gives any maximum of the density on a bond between two like atoms of a non-metal or metalloid to those atoms.", "The values leave out spin–orbit coupling.", "The remaining notes are on the crystal's structure and ground state.", "The ground state's band edges weren't searched for again with spin–orbit coupling, so its gap with that may be too wide. The ground state's two gaps alone don't show whether spin–orbit coupling has inverted the bands.", "Without spin–orbit coupling, the gap in r²SCAN+rVV10 of a compound of Pb, Bi or Po can be far wider than the real one, as it is in PbTe and Bi₂Te₃.", "With spin–orbit coupling a gap in r²SCAN+rVV10 is usually too narrow, unless the bands are inverted, so it needn't be nearer the real one than the gap without.", "r²SCAN+rVV10 can choose the wrong magnetic order, or give one to a crystal that really has none."], "caution": "The crystal's structure or ground state is in some doubt; see the notes after the results.", "structure": {"cell": {"a": 10.077, "b": 3.984, "c": 14.087, "beta": 104.81}, "sites": [["Bi", "2e", 0.1132, 0.25, 0.1313], ["Bi", "2e", 0.3436, 0.25, 0.8986], ["Bi", "2e", 0.6464, 0.25, 0.4494], ["Cr", "2e", 0.0427, 0.25, 0.6171], ["Se", "2e", 0.114, 0.25, 0.4603], ["Se", "2e", 0.453, 0.25, 0.1024], ["Se", "2e", 0.5293, 0.25, 0.6384], ["Se", "2e", 0.7985, 0.25, 0.3046], ["Se", "2e", 0.8422, 0.25, 0.0332], ["Se", "2e", 0.8951, 0.25, 0.7379]], "relaxed_in": "r²SCAN+rVV10", "starting_structure": "a calculated one from the Alexandria database"}, "values": {"mean_charges_e": {"Bi": 1.12, "Cr": 1.25, "Se": -0.77}, "charges_of_unlike_sites_e": {"Bi1": 1.1, "Bi2": 1.16, "Bi3": 1.1, "Se1": -0.85, "Se2": -0.69, "Se3": -0.69, "Se4": -0.86, "Se5": -0.79, "Se6": -0.73}, "mean_basin_volumes_Å3": {"Bi": 25.0, "Cr": 11.3, "Se": 31.2}}, "ground_state": {"method": "r²SCAN+rVV10", "program": "our DFT code", "energy_above_hull_meV_per_atom": 51, "magnetic_order": "antiferromagnetic", "kind_of_order_is_decided_in_this_method": false}, "notes_on_the_results": {"notes": ["The remaining notes are on the crystal's structure and ground state.", "The magnetic order is undecided, since the lowest states are too close to rank with confidence.", "The gap depends on the order: in r²SCAN+rVV10 and on the same k-points, another state, with a net moment of 3.0 μB per formula unit, has a gap that is 0.09 eV narrower."]}, "run_times": {"this_property": ["Our DFT code, r²SCAN+rVV10 single point with Bader charges (40 atoms, 36 k-points, spin-polarised): 3.7 min on 16 vCPUs (AMD EPYC)."]}}